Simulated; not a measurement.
{"formula": "Mg2SiS4", "space_group": "Pnma", "property": "lattice thermal conductivity", "of": {"temperature_K": 600}, "method": {"name": "the phonons' Boltzmann equation with three-phonon, four-phonon and isotope scattering, and wave-like tunnelling between branches, on forces from r²SCAN", "program": "The DFT code, phono3py 4.13 and FourPhonon 1.3, with our own scripts for the force constants", "known_error": "In our test of r²SCAN near 300 K on 44 crystals that are bonded in three dimensions, it lay typically 13% above single crystals' measured values and 50% above polycrystals', and one in ten was off by a factor of 2."}, "notes": ["The crystal is taken as perfectly ordered, and any mixing of its elements on one kind of site, as in a solid solution, would usually lower the conductivity, and greatly if their masses differ widely.", "The conductivity is a mean over directions, for the perfect lattice as it is at 0 K, whether or not that survives to this temperature.", "The force constants were fitted to the forces in 50 randomly displaced supercells, with Born charges found by perturbation theory with r²SCAN.", "The strongest bonds set the cubic forces' share, which says little of a loosely held atom.", "The carriers' medians are weighted by the heat that each mode carries, and that of the free path needn't be the product of the other two. These medians follow whichever modes still carry the heat, so more scattering can raise them.", "Branches are counted from the lowest at each wavevector.", "The phonons' mesh has 189 wavevectors, and a listed mode's share of the heat is that of all its equivalent wavevectors together. The modes nearest Γ also stand for the longer waves that the mesh misses, so their shares, and those of the lowest frequencies, depend on the mesh.", "Tunnelling between branches is in the conductivity, and is left out of the shares of the heat and of the medians.", "The grains' walls are taken to scatter every phonon. The values by axis within one grain have the bulk crystal's tunnelling.", "An element's sites are numbered in the order in which the structure lists them.", "Wavevectors q are in the reciprocal axes of the conventional cell.", "The remaining notes are on the crystal's structure and ground state.", "The gap in r²SCAN is typically 20 to 30% too narrow, by our tests."], "values": {"conductivity_W_per_m_K": 2.5, "conductivity_by_axis_W_per_m_K": {"a": 1.8, "b": 2.3, "c": 3.4}, "isotopically_pure_conductivity_W_per_m_K": 2.5, "conductivity_in_100_nm_grains_W_per_m_K": 2.1, "conductivity_by_axis_within_one_100_nm_grain_W_per_m_K": {"a": 1.5, "b": 1.9, "c": 2.8}, "frequency_below_which_heat_is_carried_in_100_nm_grains_cm-1": {"50%": 78, "90%": 196}, "percent_of_heat_by_the_lowest_three_branches_in_100_nm_grains": 53, "lattice_thermal_diffusivity_mm2_per_s": 1.2, "isochoric_heat_capacity_MJ_per_m3_K": 1.99, "heat_carriers": {"median_free_path_nm": 13, "median_speed_km_per_s": 3.4, "median_lifetime_ps": 3.3, "percent_of_heat_capacity_that_carries_half_the_heat": 0.9}, "frequency_below_which_heat_is_carried_cm-1": {"50%": 68, "90%": 173}, "percent_of_heat_by_frequency_cm-1": {"0 to 50": 35, "50 to 75": 19, "75 to 100": 18, "100 to 125": 9, "125 to 150": 6, "150 to 175": 3, "175 to 200": 2, "200 to 225": 1, "225 to 250": 1, "over 250": 5}, "percent_of_heat_by_branch": {"1": 17, "2": 25, "3": 18, "4": 6, "5": 5, "6": 2, "7 to 84": 26}, "modes_that_carry_the_most_heat": [{"branch": 3, "at": "q = (0, 0, 1/9)", "equivalent_wavevectors": 2, "frequency_cm-1": 49, "speed_km_per_s": 7.7, "lifetime_ps": 18, "percent_of_heat": 6.5}, {"branch": 2, "at": "q = (1/3, 0, 1/9)", "equivalent_wavevectors": 4, "frequency_cm-1": 43, "speed_km_per_s": 3.8, "lifetime_ps": 19, "percent_of_heat": 4.0}, {"branch": 2, "at": "q = (0, 1/7, 1/9)", "equivalent_wavevectors": 4, "frequency_cm-1": 37, "speed_km_per_s": 4.0, "lifetime_ps": 20, "percent_of_heat": 3.6}, {"branch": 2, "at": "q = (1/3, 1/7, 1/9)", "equivalent_wavevectors": 8, "frequency_cm-1": 50, "speed_km_per_s": 3.8, "lifetime_ps": 9.7, "percent_of_heat": 3.3}, {"branch": 3, "at": "q = (0, 1/7, 0)", "equivalent_wavevectors": 2, "frequency_cm-1": 40, "speed_km_per_s": 6.1, "lifetime_ps": 12, "percent_of_heat": 2.9}, {"branch": 3, "at": "q = (1/3, 0, 0)", "equivalent_wavevectors": 2, "frequency_cm-1": 53, "speed_km_per_s": 5.5, "lifetime_ps": 7.1, "percent_of_heat": 2.1}, {"branch": 3, "at": "q = (0, 1/7, 1/9)", "equivalent_wavevectors": 4, "frequency_cm-1": 60, "speed_km_per_s": 6.7, "lifetime_ps": 4.1, "percent_of_heat": 2.1}, {"branch": 5, "at": "q = (1/3, 1/7, 1/9)", "equivalent_wavevectors": 8, "frequency_cm-1": 78, "speed_km_per_s": 5.7, "lifetime_ps": 2.4, "percent_of_heat": 1.9}], "heat_capacity_weighted_anharmonic_linewidth_percent_of_frequency": 3.5, "cubic_forces_at_classical_thermal_displacements_percent_of_harmonic": 23, "four_phonon_percent_of_heat_carrying_phonons_scattering": 11, "tunnelling_percent_of_conductivity": 21}, "structure": {"cell": {"a": 12.722, "b": 7.434, "c": 5.926}, "sites": [["Mg", "4a", 0, 0, 0], ["Mg", "4c", 0.2312, 0.25, 0.4927], ["Si", "4c", 0.4105, 0.25, 0.9059], ["S", "4c", 0.065, 0.25, 0.739], ["S", "4c", 0.4078, 0.25, 0.2611], ["S", "8d", 0.1661, 0.5242, 0.2533]], "relaxed_in": "r²SCAN", "starting_structure": "a calculated one from the Materials Project"}, "ground_state": {"method": "r²SCAN", "program": "dft", "energy_above_hull_meV_per_atom": 0, "magnetic_order": "none"}, "notes_on_the_results": {"notes": ["The conductivity would be 10% higher without four-phonon scattering, and unchanged in the relaxation-time approximation.", "Our own correction for the longest sound waves, which phono3py's mesh samples poorly, gives 11% of the conductivity.", "Tunnelling isn't calculated again for the mean values without four-phonon scattering, with one isotope of each element and in grains, but is held at 0.53 W/(m K).", "By the fitted force constants, the lowest optical mode at Γ is 70 cm⁻¹, moving the atoms mostly along b, with 65% of its kinetic energy on S (27% on S1 and 19% on S2), 22% on Mg (21% on Mg1) and 13% on Si; and the lowest mode of the waves that double the cell, at q = (1/2, 0, 0), is 44 cm⁻¹, moving the atoms mostly along b, with 63% of its kinetic energy on S (29% on S3 and 18% on S1), 24% on Mg (13% on Mg1 and 10% on Mg2) and 14% on Si.", "A separate calculation of its harmonic spectrum, by frozen waves, found no imaginary mode at its own wavevectors."]}, "run_times": {"this_property": ["Drawing of randomly displaced supercells: 3 s on 4 vCPUs (AMD EPYC).", "r²SCAN single point, 54 runs: from 15 s (140 atoms, 2 k-points) to 66 s (140 atoms, 6 k-points) on 16 vCPUs, summing to 25 min.", "r²SCAN DFPT permittivity and Born charges with their ground state (28 atoms, 16 k-points, further k-points of its own for the field's response): 49 s on 16 vCPUs (AMD EPYC).", "phono3py and FourPhonon, phonon Boltzmann transport with three-phonon scattering and randomly sampled four-phonon processes, after a fit of force constants to given forces (28 atoms, 189 three-phonon q-points): 5.5 min on 16 vCPUs (Intel Xeon).", "Together these used 8.5 vCPU-hours."]}}